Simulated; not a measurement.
{"formula": "Ba3Fe2TeO9", "space_group": "P6_3mc", "property": "relaxed structure and formation energy", "method": {"name": "r²SCAN+U (U = 2.5 eV on Fe)", "program": "dft", "known_error": "On oxides and halides with a U in our tests, it missed measured formation enthalpies by 0.03 eV per atom and volumes by 1% on average. Its competing phases and elements may have used one too. Put on one zero, their energies agreed within 0.13 meV per atom in nine of ten, but about one magnetic run in fifty ended in another state."}, "notes": ["A learned potential took the relaxation's first steps, and DFT finished it. No distortion of lower symmetry was looked for, except any that an order of spins or orbitals brings, so the crystal may be unstable against one.", "The values with spin–orbit coupling rest on a further run, with no atom moved and the spins started along c. All the others leave it out.", "The hull is built from a list of measured and predicted phases of these elements, in the same method. Most of those were relaxed by a learned potential and then loosely by DFT, which in a few left the potential's cell as it was.", "The energies of the metals with a U, and of O₂, F₂ and Cl₂, each have a shift that is fitted to measured formation enthalpies.", "A label such as Ba1 counts that element's sites, in the structure's order.", "The formation energy is relative to bcc Ba, Fe's fitted energy, trigonal Te and O₂'s fitted energy.", "Our list of phases has no other structure of this formula, so none was compared.", "The relaxed crystal is itself among the listed phases, one from the Materials Project.", "In our tests on oxides, the gap in r²SCAN with a U missed measured ones by 0.5 eV on average, and was about as often too wide as too narrow.", "r²SCAN+U can choose the wrong magnetic order, or give one to a crystal that really has none."], "values": {"formation_energy_eV_per_atom": -2.335, "energy_above_hull_meV_per_atom": 0, "band_gap_eV": 2.84, "gap_is_direct": true, "least_direct_gap_eV": 2.84, "density_g_per_cm3": 6.4, "volume_Å3_per_atom": 13.77, "magnetic_order": "antiferromagnetic", "kind_of_order_is_decided_in_this_method": true, "net_moment_μB_per_formula_unit": 0.0, "formation_energy_with_spin_orbit_eV_per_atom": -2.33, "band_gap_with_spin_orbit_eV": 2.83, "dimensions_of_bonding": 3, "is_polar": true, "nearest_neighbours_Å": {"Fe–O": 1.91, "Te–O": 1.93, "Ba–O": 2.88}, "neighbours": {"Ba1 and Ba2": "12 O at 2.90 to 3.03 Å", "Ba3": "12 O (3 at 2.88, 6 at 2.89 and 3 at 2.94 Å) [BaO₁₂ cuboctahedron]", "Fe1 and Fe2": "6 O (3 at 1.91 to 1.93 and 3 at 2.19 to 2.21 Å) [FeO₆ octahedron, uneven bonds, angles 73 to 100°]", "Te": "6 O (3 at 1.93 and 3 at 1.94 Å) [TeO₆ octahedron, angles 85 to 93°]", "O1": "2 Fe at 1.91 and 1.93 Å (176° apart) and 4 Ba (2 at 2.90, 1 at 2.91 and 1 at 2.94 Å)", "O2 and O3": "1 Te at 1.93 to 1.94 Å, 1 Fe at 2.19 to 2.21 Å (Te–O–Fe 86 to 176°) and 4 Ba at 2.88 to 3.03 Å"}, "shortest_distances_of_other_pairs_Å": {"Ba–Fe": 3.29, "Fe–Fe": 3.84, "Ba–Ba": 3.98}, "lowest_mixture_of_other_formulas": [{"formula": "Ba3TeO6", "space_group": "P-1", "share_of_atoms": 0.444, "formation_energy_eV_per_atom": -2.586, "structure_is_by_analogy": true}, {"formula": "BaFe4O7", "space_group": "P6_3/m", "share_of_atoms": 0.4, "formation_energy_eV_per_atom": -1.986, "structure_is_from": "the Materials Project"}, {"formula": "Ba3Te2O9", "space_group": "P6_3/mmc", "share_of_atoms": 0.156, "formation_energy_eV_per_atom": -2.252, "structure_is_from": "the Materials Project"}], "energy_above_that_mixture_meV_per_atom": -41}, "structure": {"cell": {"a": 5.783, "c": 14.256}, "sites": [["Ba", "2a", 0, 0, 0], ["Ba", "2b", "1/3", "2/3", 0.1522], ["Ba", "2b", "1/3", "2/3", 0.8367], ["Fe", "2a", 0, 0, 0.2383], ["Fe", "2b", "1/3", "2/3", 0.6057], ["Te", "2b", "1/3", "2/3", 0.4072], ["O", "6c", 0.1647, 0.8353, 0.668], ["O", "6c", 0.173, 0.827, 0.3327], ["O", "6c", 0.4844, 0.5156, 0.4927]], "relaxed_in": "r²SCAN+U (U = 2.5 eV on Fe)", "before_relaxation": {"source": "a calculated one from the Materials Project", "space_group": "P6_3mc", "cell": {"a": 5.863, "c": 14.46}, "sites": [["Ba", "2a", 0, 0, 0], ["Ba", "2b", "1/3", "2/3", 0.1519], ["Ba", "2b", "1/3", "2/3", 0.8324], ["Fe", "2a", 0, 0, 0.2381], ["Fe", "2b", "1/3", "2/3", 0.6017], ["Te", "2b", "1/3", "2/3", 0.4056], ["O", "6c", 0.1655, 0.8345, 0.6668], ["O", "6c", 0.1723, 0.8277, 0.3311], ["O", "6c", 0.4833, 0.5167, 0.4917]]}}, "notes_on_the_results": {"notes": ["Through its 12 O, Ba1 shares faces with 6 Ba, 5 Fe and 3 Te, and corners with 12 Ba. Through its 12 O, Ba2 shares faces with 7 Ba, 6 Fe and 1 Te, and corners with 9 Ba and 3 Te. Through its 12 O, Ba3 shares faces with 7 Ba, 4 Fe and 3 Te, and corners with 9 Ba and 3 Fe. Through its 6 O, Fe1 shares faces with 8 Ba, and corners with 3 Fe (Fe–O–Fe 176°) and 3 Te. Through its 6 O, Fe2 shares faces with 7 Ba and 1 Te, and corners with 3 Ba and 3 Fe (Fe–O–Fe 176°). Through its 6 O, Te shares faces with 7 Ba and 1 Fe, and corners with 3 Ba and 3 Fe.", "Occupations of the d shells' natural orbitals, out of 1 for each spin, with U = 2.5 eV on Fe: Fe1, majority 1.00 × 3, 0.98 × 2 and minority 0.26 × 2, 0.12, 0.11 × 2; Fe2, majority 1.00 × 3, 0.99 × 2 and minority 0.26 × 2, 0.13, 0.12 × 2.", "The band gap is direct, at A."]}, "run_times": {"relaxation_and_ground_state": ["The learned potential PET-OMat, first guess at the structure, which DFT may not use (30 atoms): 8 s on 4 vCPUs (AMD EPYC).", "r²SCAN+U single point, 14 runs (spin-polarised): from 18 s (30 atoms, 32 k-points, light settings) to 2.9 min (60 atoms, 16 k-points, light settings) on 4 vCPUs, summing to 14 min.", "r²SCAN+U single point (30 atoms, 147 k-points, spin-polarised): 29 s on 16 vCPUs (AMD EPYC).", "r²SCAN+U relaxation, 3 runs (30 atoms, 32 k-points, spin-polarised): from 40 s (5 steps) to 56 s (6 steps) on 4 vCPUs, summing to 2.4 min.", "r²SCAN+U single point (30 atoms, 32 k-points, light settings): 31 s on 4 vCPUs (Intel Xeon Platinum 8124M).", "r²SCAN+U single point with band energies (30 atoms, 147 k-points, bands at 52 k-points, spin-polarised): 5 s on one H100 GPU.", "r²SCAN+U single point with band energies, 2 runs (30 atoms, spin-polarised): 77 s (32 k-points, bands at 8 k-points) and 1.7 min (147 k-points, bands at 15 k-points) on 4 vCPUs.", "r²SCAN+U+SOC single point with band energies (30 atoms, 32 k-points, bands at 8 k-points): 14 min on 4 vCPUs (AMD EPYC 9R45).", "Together these used 2.4 vCPU-hours and 5 s of an H100."]}}